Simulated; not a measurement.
{"formula": "ScNiRuP2", "space_group": "I-4m2", "property": "relaxed structure and formation energy", "method": {"name": "r²SCAN", "program": "dft", "known_error": "On magnetic metals in our tests, it missed measured formation enthalpies by 0.08 eV per atom and volumes by 2% on average. Its competing phases and elements may have used any of our builds. Put on one zero, their energies agreed within 0.13 meV per atom in nine of ten, but about one magnetic run in fifty ended in another state."}, "notes": ["A learned potential took the relaxation's first steps, and DFT finished it. No distortion of lower symmetry was looked for, except any that an order of spins or orbitals brings, so the crystal may be unstable against one.", "The hull is built from a list of measured and predicted phases of these elements, in the same method. Most of those were relaxed by a learned potential and then loosely by DFT, which in a few left the potential's cell as it was.", "In our tests the cohesive energies of 22 transition metals missed by 0.4 eV per atom on average, and a compound carries its elements' errors in proportion.", "The states at the Fermi level are averaged over about 0.1 eV.", "Our list of phases has no other structure of this formula, so none was compared."], "caution": "Some of these results are doubtful; see the notes after them.", "structure": {"cell": {"a": 3.774, "c": 9.636}, "sites": [["Sc", "2a", 0, 0, 0], ["Ni", "2c", 0, 0.5, 0.25], ["Ru", "2d", 0, 0.5, 0.75], ["P", "4e", 0, 0, 0.3865]], "relaxed_in": "r²SCAN", "before_relaxation": {"source": "a calculated one from the Open Quantum Materials Database", "space_group": "I-4m2", "cell": {"a": 3.805, "c": 9.649}, "sites": [["Sc", "2a", 0, 0, 0], ["Ni", "2c", 0, 0.5, 0.25], ["Ru", "2d", 0, 0.5, 0.75], ["P", "4e", 0, 0, 0.3868]]}}, "values": {"formation_energy_eV_per_atom": -0.95, "energy_above_hull_meV_per_atom": 90, "cohesive_energy_eV_per_atom": 5.3, "band_gap_eV": 0.0, "states_at_fermi_level_per_eV_per_atom": 0.59, "unenhanced_sommerfeld_coefficient_mJ_per_K2_per_mol_of_atoms": 1.38, "density_g_per_cm3": 6.45, "volume_Å3_per_atom": 13.72, "magnetic_order": "ferromagnetic", "kind_of_order_is_decided_in_this_method": false, "net_moment_μB_per_formula_unit": 0.19, "dimensions_of_bonding": 3, "is_polar": false, "nearest_neighbours_Å": {"P–P": 2.19, "Ni–P": 2.3, "Ru–P": 2.3, "Sc–P": 2.88}, "neighbours": {"Sc": "8 P at 2.88 Å, 4 Ni at 3.06 Å and 4 Ru at 3.06 Å", "Ni": "4 P at 2.30 Å, 4 Ru at 2.67 Å and 4 Sc at 3.06 Å [NiP₄ tetrahedron]", "Ru": "4 P at 2.30 Å, 4 Ni at 2.67 Å and 4 Sc at 3.06 Å [RuP₄ tetrahedron]", "P": "1 P at 2.19 Å, 2 Ni at 2.30 Å, 2 Ru at 2.30 Å and 4 Sc at 2.88 Å"}, "shortest_distances_of_other_pairs_Å": {"Sc–Sc": 3.77, "Ni–Ni": 3.77, "Ru–Ru": 3.77}, "lowest_mixture_of_other_formulas": [{"formula": "ScRu2P2", "space_group": "I4/mmm", "share_of_atoms": 0.444, "formation_energy_eV_per_atom": -1.043, "structure_is_by_analogy": true}, {"formula": "ScNi3P2", "space_group": "C2/m", "share_of_atoms": 0.4, "formation_energy_eV_per_atom": -0.951, "structure_is_from": "Alexandria"}, {"formula": "ScP", "space_group": "Fm-3m", "share_of_atoms": 0.089, "formation_energy_eV_per_atom": -1.693, "structure_is_from": "the Materials Project"}, {"formula": "RuP2", "space_group": "Pnnm", "share_of_atoms": 0.067, "formation_energy_eV_per_atom": -0.69, "structure_is_from": "the Materials Project"}], "energy_above_that_mixture_meV_per_atom": 90}, "notes_on_the_results": {"notes": ["Through its 8 P, Sc shares faces with 4 Sc, edges with 4 Sc, 4 Ni and 4 Ru, and corners with 8 Ni and 8 Ru. Through its 4 P, Ni shares edges with 4 Sc and 4 Ru, and corners with 8 Sc and 4 Ni (Ni–P–Ni 110°). Through its 4 P, Ru shares edges with 4 Sc and 4 Ni, and corners with 8 Sc and 4 Ru (Ru–P–Ru 110°).", "The formation energy is relative to hcp Sc (ferromagnetic in r²SCAN, unlike the real metal; the moments lower that metal by about 40 meV per Sc atom), ferromagnetic fcc Ni, hcp Ru and black P (measured enthalpies usually start from red P or else from white P, which lies higher).", "The magnetic order is undecided, since the lowest states are too close to rank with confidence. DFT often gives a metal weak moments that the real one lacks, so this one's may not be real."]}, "run_times": {"relaxation_and_ground_state": ["The learned potential PET-OMat, first guess at the structure, which DFT may not use (5 atoms): 8 s on 4 vCPUs (Intel Xeon).", "r²SCAN single point, 9 runs: from 5 s (5 atoms, 512 k-points, light settings) to 22 s (10 atoms, 256 k-points, spin-polarised, light settings) on 4 vCPUs (AMD EPYC), summing to 1.7 min.", "r²SCAN single point (10 atoms, 288 k-points, spin-polarised, light settings): 12 s on 16 vCPUs (AMD EPYC).", "r²SCAN relaxation (5 atoms, 576 k-points, spin-polarised, 6 steps): 21 s on 4 vCPUs (AMD EPYC).", "r²SCAN single point with band energies (5 atoms, 1,600 k-points, bands at 284 k-points, spin-polarised): 17 s on 16 vCPUs (AMD EPYC).", "Together these used 16 vCPU-minutes."]}}